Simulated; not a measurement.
{"film": "Rh", "face": "Rh(111)", "precursor": "RhCp(CO)2", "co_reactants": ["chd"], "abbreviations": {"chd": "1,3-cyclohexadiene, C6H8", "CpH": "cyclopentadiene, C5H6", "Cp": "cyclopentadienyl, C5H5", "C6H6": "benzene, C6H6"}, "about": "A calculated cycle of thermal atomic layer deposition (ALD), in growth on one face of the film itself, so it says nothing of nucleation on another material. Its values are calculated, and use a measurement only where they say so. The precursor and the process may never have been tried, and volatility wasn't calculated. * marks an adsorbed species, (g) a gas and (s) a solid. Formulas show which atoms are joined, and no multiple bonds.", "caveat": "In rev-vdW-DF2's tests of this slab with Cl, CO and an adatom, a finer k-mesh than the energies' moved an energy of adsorption by up to 0.01 eV (0.6%), a wider cell (where the site was the same) by 0.04 eV (2.1%), and more held layers by 0.06 eV (3.0%), where the percentages are of those energies' mean size. The clean slab has no moment in rev-vdW-DF2, but r²SCAN+rVV10 has a magnetic state that is 3 meV an atom lower, which isn't used.", "series": ["Thermal ALD on Rh(111) with chd, in which the metal's precursor changes", "Thermal ALD on Rh(111) from RhCp(CO)2, in which the co-reactant changes", "Thermal ALD from RhCp(CO)2 and chd, in which the film or its face changes"], "conditions": "RhCp(CO)2 at 10 Pa for 2 s, then chd at 100 Pa for 10 s, each followed by 5 s in vacuum.", "method": {"slab": "The slab was cut from the crystal at rev-vdW-DF2's lattice (a = 3.811 Å), and is 6.6 Å thick, with its lowest 50% of atoms held.", "dft": "Plane-wave PAW DFT in our DFT code. Each adsorbed fragment and each step was calculated alone on a slab about 11 to 14 Å wide. Learned potentials proposed poses and paths, and rev-vdW-DF2 gave the structures and the adsorbates' harmonic vibrations. r²SCAN+rVV10, optB88-vdW and RPBE are single points on those. optB88-vdW is close kin to rev-vdW-DF2, so their agreement shows little. RPBE has no dispersion, and can leave a molecule unbound on those structures, which acts as a false barrier to its landing, so its kinetics means little for bulky precursors.", "network": "The steps were listed by rule: the loss of each ligand, the scissions of small fragments, chosen transfers of H and of ligands, and the ways to volatile products. A step outside that list may be faster. A metal complex or silane that any of our cycles doses is taken only in the pose in which it lands, even where a step makes it on the face. Some have a form that is lower by 0.2 to about 2 eV, so such a step can be far too slow. A larger ligand breaks down only by the one or two routes that a rough search with the learned potential PET-MAD found easiest, and takes H in one order. That choice matters: for one Ru precursor, adding other cycles' carbon fragments cut the growth 7 to 600 times, and the precursor's own deposition thousands of times.", "rates": "Harmonic transition-state theory, on the adsorbates' own modes less a saddle's lowest, with those under 50 cm⁻¹ raised to that, and ideal gases with their full entropy. There's no tunnelling, and equivalent paths count once. Diffusion and a molecule's landing in its adsorbed state are assumed to have no barrier. An atom joins or leaves a solid, with no barrier, as a bare adatom. On a flat face a lone one usually lies well above the solid, so the last ligand may leave more easily at a real step or island. A metal atom can also do so with one of the face's O, as at a kink, and in a further run with one halogen. Either can give etching, which may or may not be real. Where DFT's layers of a compound film's own elements, or of Al or Zn, gather into islands, atoms also pass straight between those and the solids, which can speed etching as well as growth, though a step's values are a lone adatom's. Other atoms first have to leave theirs.", "simulation": "Our own mean-field rate equations, with 15 sites a nm² and nothing fitted to measurements, ran from the clean face for up to 100 cycles. Residues can go on building up for thousands, so even a growth that isn't marked as still changing may later fall, or stop. By-products never return, one with a metal, Si or B but no C or H leaves no faster than its vapour pressure in that functional allows (where it isn't also a reactant, and the calculated solids and 100 Pa of O2 can make it up; RPBE's is often many powers of ten above the others', and can give false etching), and the face keeps its structure. In a cycle, residues stay on top and block the face, and a solid that their chemical potentials favour is only noted. The precursor was also run by itself, on the steps that all its cycles on this face share, and once more with its metal's carbides, nitrides, oxides and phosphides free to grow and one atomic layer of the film within reach. Any carbon of its own can also become graphite, with no barrier, in a third such run, and in no other. In those three its own O, and its N except on a nitride, are crowded as its other fragments are. No other solid has a surface of its own, so the model can miss the growth of an oxide that ends a real window. The cycles ended sooner only where they repeated exactly, or were very slow to integrate. Any others are marked as still changing if their deposit varied by over 5% plus 0.005 atoms a nm² in the last 30, unless they swing. A swing's mean can depend on the time steps. Bare foreign adatoms that are under 1e-20 a site name no solid, unless the face also holds islands of them, or bare carbon chains.", "crowding": "A fragment's binding weakens as in DFT's layers of it, or of one with the same two or more atoms other than H, and steeply beyond the densest, which a small cell can make too sharp for a large ligand. Any other, and NH3, is raised by the layer's spreading pressure times its van der Waals footprint, and if it's volatile by at most its binding. Any attraction in DFT's layers is left out, unless single atoms gather into islands. A gas with a calculated vapour pressure counts as volatile above 1e-4 Pa, a sharp switch that can itself start or stop the growth. Only this cycle's own layers lend their curves, so another cycle on this face may crowd the same fragment differently. A molecule that may lie on top of the layer takes almost no room, so one that evaporates slowly can pile up past a layer. A metal complex's saddle is raised as its reactants are, and any other by the mean of its two sides. There are no hydrogen bonds between unlike species, so NH3 and H2O are hindered too much. In 5678 of our rev-vdW-DF2 calculations of a fragment or a saddle in a layer of another, made after this rule was chosen, the mean rise was 0.52 eV, and 0.80 eV by this rule, whose mean error was 0.50 eV (77% of the rises' mean size). 40% of those layers were of O, CO, Cl or F, and 75% on pure metals. A full layer can jam, since a step's products need their whole size in it, which can give a false lack of growth. Growth can be very sensitive to those sizes: making one residue 7% smaller cut one cycle's a hundredfold, and giving fragments that differ only in H their own sizes, in place of one, moved some onsets by over 200 K, in several functionals alike. The model also assumes that H crowds only H, that bare metal atoms crowd only each other, that a co-reactant's own O, N, halogen, Si, B, Al or Zn species crowd only each other (but for O beside a halide or oxide precursor), and that all the rest crowd each other. In DFT's layers those groups do crowd each other. The assumption stands in for a real layer's defects and for reactions on top of it, so the groups' amounts can add up to more than a real face holds. One further run has a single group. Where a layer was calculated in two cells, and its lone fragment binds more strongly in the wider one than in the narrower, that gain counts as part of the crowding here, also for the fragments that take its curve, and so isn't in the printed steps."}, "checks_against_measurements": ["This model missed our pass mark against published processes (70% of each outcome right, and temperatures within 50 K, better than guessing their median and 75% in order). So did an earlier version, whose cases guided its changes. It ran at its own doses, on flat faces, and is fitted to no case, but wasn't built blind to any. Growth counted, self-limited or not, at any temperature that the paper tried, unless one foreign solid stayed favoured. The figures are rev-vdW-DF2's. Its new cases are too few for a pass. Of 6 processes that grew the metal, it grew it in 3, but all of those are just old cases with one more dose. In 6 that grew an oxide or a nitride, it grew no metal, but nothing else either. For 7 precursors, its temperatures of decomposition were a mean 219 K from the published ones (42% of the absolute temperature; +162 K with its sign), or 120 K (23%; +40 K) if their carbon can become graphite, against 85 K for guessing their median. Many of the published ones are only upper bounds, and one is disputed. On the old cases, which are no test of the changes, it grew the metal in 19 of the 24 that did (RPBE in 4, and rev-vdW-DF2 in 2 if every adsorbate crowds every other), and wrongly in 3 of the 11 that didn't. It was off by 78 K (16%; +58 K) in 18 lowest reported temperatures of growth, against 47 K for guessing, and by 267 K (50%; +255 K) in 8 of decomposition, or 126 K (24%; +37 K) with graphite, against 86 K. Temperatures outside 50 to 650 °C count as those ends, and without graphite 9 of the 15 precursors didn't decompose below 650 °C. Most of the processes that grew the metal burn the ligands of Ru, Rh or Ir, and none confirms the model's growth from a chloride, or of a silicide or an aluminide.", "Against the tabulated enthalpies of 26 whole reactions of 12 precursors (halides, carbonyls and RuO₄), for each molecule of precursor, the mean absolute error was 1.57 eV (47% of the mean size) in rev-vdW-DF2, 1.59 (47%) in r²SCAN+rVV10, 1.94 (57%) in optB88-vdW and 1.76 (52%) in RPBE. Every one was too far uphill in every method, so the methods' spread doesn't show this error. VASP repeated three of them in all but RPBE, and was a further 0.05 to 0.36 eV uphill (2% to 13% of the error). In rev-vdW-DF2, 93 differences between them of over 0.3 eV (5.1 on average) were 15% off, and 95% had the right sign. So rev-vdW-DF2 missed our pass mark (0.5 eV and 15%). For 3 that burn two precursors' ligands, the mean absolute error was 5.53 eV (8.9% of the mean size) in rev-vdW-DF2, 4.46 (7.1%) in r²SCAN+rVV10, 5.67 (9.1%) in optB88-vdW and 4.88 (7.8%) in RPBE. So rev-vdW-DF2 missed our pass mark (the same).", "Against 15 barriers of small molecules on Ru, Rh, Ir and NiAl, derived from measurements (three are those of functionals that match molecular beams, one of them RPBE), the mean absolute error was 0.41 eV (46% of the mean size) in rev-vdW-DF2, 0.50 (55%) in r²SCAN+rVV10, 0.35 (39%) in optB88-vdW and 0.16 (18%) in RPBE. On average rev-vdW-DF2 put the 7 from the gas 0.56 eV (77%) too low, the 5 splittings on the surface 0.29 eV (31%) too low and the 3 recombinations 0.28 eV (22%) too high. In rev-vdW-DF2, 29 differences between them of over 0.2 eV (0.87 on average) were 58% off, and 86% had the right sign. So rev-vdW-DF2 missed our pass mark (0.2 eV and 25%, with differences under 50% off and 85% right in sign). RPBE met it. Trends between faces are barely tested. No measured case had a halogen, a precursor or a large ligand, or was on Mo or a silicide.", "Against 9 binding energies of H, O and small molecules on Ru, Rh and Ir, derived from measurements, the mean absolute error was 0.33 eV (29% of the mean size) in rev-vdW-DF2, 0.49 (43%) in r²SCAN+rVV10, 0.33 (29%) in optB88-vdW and 0.29 (25%) in RPBE. In rev-vdW-DF2, all of them were too strong. RPBE's error is mostly that of NH₃ and two alkanes, which it binds too weakly or not at all. In rev-vdW-DF2, 7 differences between them of over 0.2 eV (0.61 on average) were 25% off, and 100% had the right sign. So rev-vdW-DF2 missed our pass mark (0.2 eV and 25%, with differences under 50% off and 85% right in sign). Trends between faces are barely tested. No measured case had a halogen, a precursor or a large ligand, or was on Mo or a compound."], "this_network": {"fragments": 79, "steps": {"with a saddle": 108, "with an estimated top": 2}, "layers": 12}, "how_steps_are_given": "Each functional's list is the reaction energy and the barrier (electronic, in eV), and log10 of the rate constant per second at 200, 300 and 400 °C. All are for the bare face, and count from reactants that lie apart, so crowding changes them. A rate is the constant times each reactant's coverage, and a landing's is for one site at its dose's pressure. The bonds and the prefactor are rev-vdW-DF2's, and the prefactor goes with the electronic barrier at 300 °C. The lists of fastest steps rank only scissions, chosen transfers and desorption, and not additions or most other reverse steps, which may be faster.", "cycle": {"simulation": "rev-vdW-DF2's at 125 °C", "outcome": "self-limited growth, with solid C favoured", "its last cycle's balance for each Rh atom, to two figures, without traces but with side reactions, which an endless supply of gas can make huge": "RhCp(CO)2(g) + 1.6e+07 chd(g) → Rh(s) + 55 cyclo[CH2CH2CH2CH2CHCH](g) + 1.6e+07 C6H6(g) + CpH(g) + 2 CO(g) + 1.6e+07 H2(g)", "route": "One closed route along that cycle's net flows, for one unit of Rh. Others run beside it, so its net reaction needn't be the balance.", "net": {"reaction": "RhCp(CO)2(g) + 1/2 chd(g) → Rh(s) + 1/2 C6H6(g) + CpH(g) + 2 CO(g)", "electronic energy, and free energy at 200, 300 and 400 °C with each gas at 1 bar, in eV": {"rev-vdW-DF2": [1.25, -0.21, -0.49, -0.76], "r²SCAN+rVV10": [1.4, -0.07, -0.34, -0.61], "optB88-vdW": [1.15, -0.31, -0.59, -0.86], "RPBE": [1.22, -0.25, -0.52, -0.79]}, "agreement": "The functionals agree on the sign at 300 °C, where they differ by up to 0.25 eV, or 52% of its mean size.", "by_other_methods": {"about": "Enthalpy at 298 K, partly from measurement. The gases and the solid's free atoms are in each method, in Gaussians, with rev-vdW-DF2's vibrations. The atoms condense by their elements' measured enthalpies of sublimation (CRC Handbook, 2000), and a compound forms from its elements in rev-vdW-DF2. It has no spin–orbit coupling, whose lowering of a heavy atom would put deposition further downhill. No rate or simulation uses it. Against the tabulated enthalpies of 12 reductions of gaseous halides and oxides by H₂, the mean absolute error was 0.46 eV (20% of the mean size) in ωB97M-V, 0.55 (23%) in ωB97M(2) and 0.35 (15%) in CCSD(T). So ωB97M-V missed our pass mark (0.5 eV and 15%). On the 26 reactions by which the slabs' methods were checked, the mean absolute error was 0.72 eV (21% of the mean size) in ωB97M-V, 0.85 (25%) in ωB97M(2) and 0.32 (9.4%) in CCSD(T). On the 3 that burn ligands, the mean absolute error was 1.68 eV (2.7% of the mean size) in ωB97M-V, 1.68 (2.7%) in ωB97M(2) and 0.32 (2.1%) in CCSD(T) (on the 1 that gave a value). No scored case had Rh or Ir.", "enthalpy_at_25_°C_eV": {"CCSD(T)": 0.62, "ωB97M-V": 0.14, "ωB97M(2)": 0.9}}}, "doses": [{"dose": "RhCp(CO)2", "sum": "RhCp(CO)2(g) + CO* → 1/2 Rh(s) + 1/2 Rh(cyclo[CCHCHCHCH])(CO)2* + 1/2 CpH(g) + 2 CO(g)", "steps": [{"step": "RhCp(CO)2(g) → RhCp(CO)2*", "rev-vdW-DF2": [-3.17, 0.0, 3.7, 3.7, 3.7], "r²SCAN+rVV10": [-3.64, 0.0, 3.7, 3.7, 3.7], "optB88-vdW": [-3.18, 0.0, 3.7, 3.7, 3.7], "RPBE": [-1.42, 0.0, 3.7, 3.7, 3.7]}, {"step": "RhCp(CO)2* → RhCp(CO)* + CO*", "times": "1/2", "rev-vdW-DF2": [-0.6, 0.05, 12.2, 12.3, 12.4], "r²SCAN+rVV10": [-0.75, 0.04, 12.3, 12.4, 12.5], "optB88-vdW": [-0.46, 0.05, 12.2, 12.3, 12.4], "RPBE": [-0.03, 0.03, 12.4, 12.5, 12.5], "bonds_at_the_saddle": "Rh–C 2.53 Å", "log10_prefactor": 12.8}, {"step": "RhCp(CO)2* → Rh(cyclo[CCHCHCHCH])(CO)2* + H*", "times": "1/2", "rev-vdW-DF2": [-0.88, 0.53, 8.7, 9.4, 9.8], "r²SCAN+rVV10": [-1.12, 0.44, 9.7, 10.2, 10.5], "optB88-vdW": [-0.66, 0.75, 6.4, 7.4, 8.2], "RPBE": [-0.12, 1.17, 2.0, 3.8, 5.1], "bonds_at_the_saddle": "C–H 1.58 Å", "log10_prefactor": 14.0}, {"step": "RhCp(CO)* → Rh(Cp)* + CO*", "times": "1/2", "rev-vdW-DF2": [0.0, 0.23, 10.4, 11.0, 11.4], "r²SCAN+rVV10": [0.11, 0.31, 9.5, 10.3, 10.8], "optB88-vdW": [-0.04, 0.14, 11.4, 11.8, 12.1], "RPBE": [-0.66, 0.0, 13.0, 13.1, 13.1], "bonds_at_the_saddle": "Rh–C 2.68 Å", "log10_prefactor": 13.0}, {"step": "Rh(Cp)* → Rh* + (Cp)*", "times": "1/2", "note": "Its top is the highest of several saddles.", "rev-vdW-DF2": [0.07, 0.71, 4.7, 5.9, 6.7], "r²SCAN+rVV10": [0.01, 0.66, 5.2, 6.3, 7.1], "optB88-vdW": [0.13, 0.76, 4.1, 5.4, 6.3], "RPBE": [0.69, 1.3, -1.6, 0.7, 2.3], "bonds_at_the_saddle": "Rh–C 2.08 Å", "log10_prefactor": 12.1}, {"step": "(Cp)* + H* → CpH*", "times": "1/2", "rev-vdW-DF2": [0.63, 0.9, 3.4, 5.1, 6.3], "r²SCAN+rVV10": [0.73, 0.96, 2.8, 4.7, 5.9], "optB88-vdW": [0.55, 0.93, 3.2, 4.9, 6.2], "RPBE": [0.53, 0.89, 3.6, 5.3, 6.4], "bonds_at_the_saddle": "C–H 1.48 Å", "log10_prefactor": 13.1}, {"step": "CpH* → CpH(g)", "times": "1/2", "rev-vdW-DF2": [2.29, 2.29, -6.0, -1.8, 1.1], "r²SCAN+rVV10": [2.66, 2.66, -9.9, -5.1, -1.7], "optB88-vdW": [2.19, 2.19, -4.9, -1.0, 1.8], "RPBE": [0.8, 0.8, 9.9, 11.3, 12.2], "log10_prefactor": 18.3}, {"step": "CO* → CO(g)", "times": "2", "rev-vdW-DF2": [2.1, 2.1, -5.7, -1.9, 0.7], "r²SCAN+rVV10": [2.3, 2.3, -7.8, -3.7, -0.8], "optB88-vdW": [2.0, 2.0, -4.6, -1.0, 1.5], "RPBE": [1.58, 1.58, -0.2, 2.7, 4.6], "log10_prefactor": 16.6}, {"step": "Rh* → Rh(s)", "times": "1/2", "reaction_energy_eV": {"rev-vdW-DF2": -1.55, "r²SCAN+rVV10": -1.62, "optB88-vdW": -1.47, "RPBE": -1.36}}]}, {"dose": "chd", "sum": "1/2 Rh(cyclo[CCHCHCHCH])(CO)2* + 1/2 chd(g) → 1/2 Rh(s) + 1/2 C6H6(g) + 1/2 CpH(g) + CO*", "steps": [{"step": "chd(g) → chd*", "times": "1/2", "rev-vdW-DF2": [-2.4, 0.0, 5.0, 4.9, 4.9], "r²SCAN+rVV10": [-2.81, 0.0, 5.0, 4.9, 4.9], "optB88-vdW": [-2.3, 0.0, 5.0, 4.9, 4.9], "RPBE": [-0.7, 0.0, 5.0, 4.9, 4.9]}, {"step": "chd* → cyclo[CH2CHCHCHCHCH]* + H*", "times": "1/2", "rev-vdW-DF2": [-0.62, 0.29, 10.2, 10.7, 11.1], "r²SCAN+rVV10": [-0.73, 0.28, 10.3, 10.8, 11.1], "optB88-vdW": [-0.52, 0.32, 9.9, 10.4, 10.8], "RPBE": [-0.45, 0.31, 10.0, 10.5, 10.9], "bonds_at_the_saddle": "C–H 1.14 Å", "log10_prefactor": 13.3}, {"step": "cyclo[CH2CHCHCHCHCH]* → C6H6* + H*", "times": "1/2", "rev-vdW-DF2": [-0.6, 0.34, 10.4, 10.8, 11.2], "r²SCAN+rVV10": [-0.66, 0.33, 10.4, 10.9, 11.2], "optB88-vdW": [-0.53, 0.43, 9.5, 10.1, 10.5], "RPBE": [-0.47, 0.44, 9.3, 10.0, 10.4], "bonds_at_the_saddle": "C–H 1.51 Å", "log10_prefactor": 13.8}, {"step": "Rh(cyclo[CCHCHCHCH])(CO)2* + H* → RhCp(CO)2*", "times": "1/2", "rev-vdW-DF2": [0.88, 1.41, -1.0, 1.6, 3.5], "r²SCAN+rVV10": [1.12, 1.56, -2.6, 0.3, 2.3], "optB88-vdW": [0.66, 1.41, -1.0, 1.6, 3.5], "RPBE": [0.12, 1.28, 0.3, 2.7, 4.4], "bonds_at_the_saddle": "C–H 1.58 Å", "log10_prefactor": 14.0}, {"step": "RhCp(CO)2* → RhCp(CO)* + CO*", "times": "1/2", "values": "as above"}, {"step": "RhCp(CO)* → Rh(Cp)* + CO*", "times": "1/2", "values": "as above"}, {"step": "C6H6* → C6H6(g)", "times": "1/2", "rev-vdW-DF2": [2.39, 2.39, -7.8, -3.4, -0.4], "r²SCAN+rVV10": [2.81, 2.81, -12.3, -7.1, -3.5], "optB88-vdW": [2.21, 2.21, -5.9, -1.8, 1.0], "RPBE": [0.61, 0.61, 11.1, 12.2, 13.0], "log10_prefactor": 17.6}, {"step": "Rh(Cp)* → Rh* + (Cp)*", "times": "1/2", "values": "as above"}, {"step": "(Cp)* + H* → CpH*", "times": "1/2", "values": "as above"}, {"step": "CpH* → CpH(g)", "times": "1/2", "values": "as above"}, {"step": "Rh* → Rh(s)", "times": "1/2", "values": "as above"}]}]}, "competing_reactions": {"fastest_steps_of_each_reactant_and_ligand": {"RhCp(CO)2*": [{"step": "RhCp(CO)2* → RhCp(CO)* + CO*", "values": "as above"}, {"step": "RhCp(CO)2* → Rh(cyclo[CCHCHCHCH])(CO)2* + H*", "values": "as above"}, {"step": "RhCp(CO)2* → Rh(CO)2* + (Cp)*", "note": "Its top is the highest of several saddles.", "rev-vdW-DF2": [-0.84, 0.44, 8.4, 9.1, 9.6], "r²SCAN+rVV10": [-1.05, 0.42, 8.6, 9.3, 9.8], "optB88-vdW": [-0.68, 0.44, 8.4, 9.2, 9.7], "RPBE": [-0.24, 0.63, 6.4, 7.5, 8.2], "bonds_at_the_saddle": "Rh–C 2.20 Å", "log10_prefactor": 13.0}, {"step": "RhCp(CO)2* → RhCp(CO)2(g)", "rev-vdW-DF2": [3.17, 3.17, -15.2, -9.4, -5.4], "r²SCAN+rVV10": [3.64, 3.64, -20.1, -13.5, -8.9], "optB88-vdW": [3.18, 3.18, -15.2, -9.4, -5.4], "RPBE": [1.42, 1.42, 3.6, 6.1, 7.8], "log10_prefactor": 18.5}], "chd*": [{"step": "chd* → cyclo[CH2CHCHCHCHCH]* + H*", "values": "as above"}, {"step": "chd* → chd(g)", "rev-vdW-DF2": [2.4, 2.4, -7.2, -2.7, 0.4], "r²SCAN+rVV10": [2.81, 2.81, -11.5, -6.3, -2.7], "optB88-vdW": [2.3, 2.3, -6.1, -1.9, 1.1], "RPBE": [0.7, 0.7, 11.0, 12.2, 13.1], "log10_prefactor": 18.4}], "(Cp)*": [{"step": "(Cp)* → cyclo[CCHCHCHCH]* + H*", "rev-vdW-DF2": [0.69, 1.13, 2.8, 4.7, 6.0], "r²SCAN+rVV10": [0.66, 1.16, 2.6, 4.5, 5.9], "optB88-vdW": [0.74, 1.19, 2.3, 4.2, 5.6], "RPBE": [0.74, 1.19, 2.3, 4.2, 5.6], "bonds_at_the_saddle": "C–H 1.71 Å", "log10_prefactor": 14.7}, {"step": "(Cp)* → CHCHCHCHCH*", "rev-vdW-DF2": [0.36, 1.14, 1.6, 3.6, 5.0], "r²SCAN+rVV10": [0.31, 1.17, 1.3, 3.3, 4.8], "optB88-vdW": [0.44, 1.2, 0.9, 3.0, 4.5], "RPBE": [0.47, 1.23, 0.6, 2.8, 4.3], "bonds_at_the_saddle": "C–C 1.99 Å", "log10_prefactor": 13.6}], "CO*": [{"step": "CO* → CO(g)", "values": "as above"}, {"step": "CO* → C* + O*", "rev-vdW-DF2": [0.96, 2.8, -16.9, -11.8, -8.2], "r²SCAN+rVV10": [0.79, 2.83, -17.2, -12.1, -8.4], "optB88-vdW": [1.0, 2.84, -17.4, -12.2, -8.5], "RPBE": [1.24, 3.04, -19.5, -13.9, -10.0], "bonds_at_the_saddle": "C–O 1.86 Å", "log10_prefactor": 12.8}]}, "the_precursor_alone": {"about": "One dose and purge of the precursor on the clean face at 400 °C, in rev-vdW-DF2's simulation.", "gases_given_off_less_taken_up_per_nm2": {"CO(g)": 8.8, "RhCp(CO)2(g)": -4.4, "H2(g)": 3.8, "CpH(g)": 0.42, "C2H2(g)": 0.018}, "left_on_each_nm2": {"CCHCHCHC*": 3.7, "CCHCHC*": 0.29}, "one_of_its_routes": "RhCp(CO)2(g) → Rh(s) + CCHCHCHC* + 2 CO(g) + H2(g)", "steps": [{"step": "RhCp(CO)2(g) → RhCp(CO)2*", "values": "as above"}, {"step": "RhCp(CO)2* → RhCp(CO)* + CO*", "values": "as above"}, {"step": "RhCp(CO)* → Rh(Cp)* + CO*", "values": "as above"}, {"step": "Rh(Cp)* → Rh* + (Cp)*", "values": "as above"}, {"step": "(Cp)* → cyclo[CCHCHCHCH]* + H*", "values": "as above"}, {"step": "cyclo[CCHCHCHCH]* → CHCHCHCHC*", "rev-vdW-DF2": [-0.57, 0.85, 4.3, 5.8, 6.9], "r²SCAN+rVV10": [-0.67, 0.87, 4.1, 5.6, 6.7], "optB88-vdW": [-0.51, 0.9, 3.8, 5.4, 6.5], "RPBE": [-0.5, 0.89, 3.9, 5.4, 6.6], "bonds_at_the_saddle": "C–C 1.98 Å", "log10_prefactor": 13.3}, {"step": "CHCHCHCHC* → CCHCHCHC* + H*", "rev-vdW-DF2": [-0.23, 0.39, 10.6, 11.1, 11.6], "r²SCAN+rVV10": [-0.3, 0.35, 11.0, 11.5, 11.9], "optB88-vdW": [-0.21, 0.42, 10.2, 10.8, 11.3], "RPBE": [-0.27, 0.37, 10.8, 11.3, 11.7], "bonds_at_the_saddle": "C–H 1.50 Å", "log10_prefactor": 14.5}, {"step": "CO* → CO(g)", "times": "2", "values": "as above"}, {"step": "2 H* → H2*, with no saddle by assumption", "note": "Many starts of H2* fell apart as they relaxed on the learned potential PET-MAD, so the simulation lets it split and rejoin with no saddle, beside any path that has one. DFT didn't test that.", "reaction_energy_eV": {"rev-vdW-DF2": 0.57, "r²SCAN+rVV10": 0.62, "optB88-vdW": 0.53, "RPBE": 0.53}}, {"step": "H2* → H2(g)", "rev-vdW-DF2": [0.47, 0.47, 9.4, 10.2, 10.7], "r²SCAN+rVV10": [0.65, 0.65, 7.4, 8.6, 9.3], "optB88-vdW": [0.39, 0.39, 10.3, 10.9, 11.3], "RPBE": [0.22, 0.22, 12.0, 12.3, 12.6], "log10_prefactor": 14.3}, {"step": "Rh* → Rh(s)", "values": "as above"}]}, "by_thermodynamics": {"about": "Each reactant's most favourable overall reaction by itself or with the film, whatever its rate, among the calculated solids and this network's gases, by rev-vdW-DF2's free energy at 300 °C.", "RhCp(CO)2": {"reaction": "RhCp(CO)2(g) → Rh(s) + 19/4 C(s) + CO2(g) + 5/4 CH4(g)", "electronic energy, and free energy at 200, 300 and 400 °C with each gas at 1 bar, in eV": {"rev-vdW-DF2": [-3.49, -3.92, -4.01, -4.08], "r²SCAN+rVV10": [-3.61, -4.04, -4.12, -4.2], "optB88-vdW": [-3.52, -3.95, -4.04, -4.11], "RPBE": [-2.49, -2.91, -3.0, -3.07]}, "agreement": "The functionals agree on the sign at 300 °C, where they differ by up to 1.12 eV, or 30% of its mean size."}, "chd": {"reaction": "chd(g) → 4 C(s) + 2 CH4(g)", "electronic energy, and free energy at 200, 300 and 400 °C with each gas at 1 bar, in eV": {"rev-vdW-DF2": [-2.61, -3.19, -3.29, -3.38], "r²SCAN+rVV10": [-2.76, -3.33, -3.44, -3.53], "optB88-vdW": [-2.65, -3.22, -3.32, -3.42], "RPBE": [-2.14, -2.71, -2.81, -2.91]}, "agreement": "The functionals agree on the sign at 300 °C, where they differ by up to 0.63 eV, or 20% of its mean size."}}, "decomposition_in_the_gas": {"method": "Single points in Gaussian bases in our DFT code, on PBE0-D3(BJ) structures, for the single steps that a search with the learned potential OrbMol-v2 found likeliest. Saddles have transition-state theory's rates, and bonds that break without one a ceiling, from rejoining at every collision. The rates are for 10 Pa of the vapour in 100 Pa of N2, and are forward ones alone, so less is lost where the products rejoin. Surfaces, chains and routes of several steps aren't counted, and can be far faster. Against 5 measured rates of silanes' and aluminium alkyls' eliminations at high pressure, the rates were off by a mean factor of 18.1 in ωB97M-V, 19.8 in PBE0-D3(BJ) and 86.0 in r²SCAN-D4. As free-energy barriers, in ωB97M-V, 8 differences between them of over 0.2 eV (0.68 on average) were 29% off, and 100% had the right sign. So ωB97M-V missed our pass mark (tenfold, with differences under 50% off and 85% right in sign). No transition metal's rate was checked, nor the slowing at low pressure. These rates aren't in the simulation.", "RhCp(CO)2": {"fastest_at_400_°C": "RhCp(CO)2 → RhCp(CO) + CO", "log10 of a ceiling on the calculated channels' forward rate per second at 200, 300 and 400 °C": {"ωB97M-V": [-5.1, -1.1, 1.8], "PBE0-D3(BJ)": [-8.3, -3.7, -0.5], "r²SCAN-D4": [-9.8, -5.0, -1.6], "ωB97M(2)": [-7.9, -3.4, -0.2], "CCSD(T)": [-7.0, -2.6, 0.5]}}, "chd": {"fastest_at_400_°C": "chd → cyclo[CH2CHCHCHCHCH] + H", "doubts": ["A molecule with a ring or a multiple bond often falls apart fastest by a shift of hydrogen, a retro-ene step or its ring's opening, which the total lacks."], "log10 of a ceiling on the calculated channels' forward rate per second at 200, 300 and 400 °C": {"ωB97M-V": [-17.9, -11.9, -7.6], "PBE0-D3(BJ)": [-15.8, -10.2, -6.2], "r²SCAN-D4": [-14.8, -9.3, -5.4], "ωB97M(2)": [-18.4, -12.3, -7.9], "CCSD(T)": [-18.5, -12.3, -8.0]}}}}, "simulated_growth": {"about": "Simulated every 25 °C. Growth is the metal's atoms a nm² in the last cycle, and counts from 0.15. It's unlimited, as in chemical vapour deposition, if it's over 30 or if a dose of the precursor by itself still deposits over a quarter as much after 200 to 1,900 s of it, on the shared steps, which lack any traps or routes that this cycle's add. That deposit may then still be changing, by tenfold or more. What one reactant deposits otherwise is named at about that share, and etching is a net loss of the metal. Such rates assume an endless supply of gas. Self-limited growth needn't be saturated, since the cycle may clear the residues that stop a reactant by itself. A window is where growth is self-limited, the metal's share of the deposit is within 9 at.% of the film's, the precursor doesn't go on depositing with its residues, and no foreign solid is named. One is named only if it's favoured at the end of every dose (in unlimited growth, of the precursor's), among the elements and the incomplete set of compounds, nearly all binary, that were calculated. The face also has to hold over one atom a nm² of each of its foreign elements, even if only in whole ligands, so a solid may be favoured within a window too. Of several, the one that gains most for each of its atoms is named, though another may be more stable. Where the cycles swing, and no solid passes that test in all of them, one that passes it in over half of them is named. Wherever growth passed those tests as self-limited, up to five cycles were also run with the precursor's dose 100 times as long, and likewise with that of any co-reactant with Al or Zn. The precursor's part of a deposit is its metal, and that co-reactant's is all the rest. Unless that part was then under 4.5 atoms a nm², or under 7.5 times the usual growth, whole runs followed with the dose 10 and 100 times as long, and one that swings gives its mean. A rise from one length to the next is steep if each usual dose's length adds over 0.15 atoms a nm², and over a quarter of the usual growth. Growth doesn't count as self-limited where that part passes 45 atoms a nm² (80 for the precursor on a metal, with a co-reactant of Si or B, or with one of Al or Zn where the precursor alone deposits under 0.15) with or after a steep rise, even if it then levels off. Where the hundredfold dose gave under 45, but over 13.5 and over 22.5 times the usual growth, a dose 1,000 times as long was run too, which counts only if its own rise is steep. All those runs start from the clean face, which a longer dose can poison sooner, so a rise can be missed. The amounts are given up to 400 °C, and not for the further runs. All four functionals put every checked deposition from a halide, a carbonyl or RuO4 too far uphill, by about half of its enthalpy's mean size, so a lack of growth, or etching, may be false even where they agree.", "doubt": "The precursor's carbon has no sink in the model's main runs, so any that stays shuts the face, and limits the growth by assumption. A lack of deposition by the precursor alone, or a window's upper end, is therefore no sign that it's stable. In the other limit, if its carbon can also become graphite with no barrier, which may be too easy, the precursor alone first goes on depositing at 400 °C in rev-vdW-DF2. Only bare C atoms and chains become graphite, so any other fragments can jam the face, and delay that by over 100 K. ", "rev-vdW-DF2": {"outcomes": {"50 °C": "no growth of Rh", "75 °C": "no growth of Rh, with solid C favoured", "100 to 125 °C": "self-limited growth, with solid C favoured", "150 to 625 °C": "no growth of Rh, with solid C favoured", "650 °C": "self-limited growth, with solid C favoured"}, "°C": [100, 150, 200, 250, 300, 350, 400], "Rh in a cycle": [0.27, 0, 0, 0, 0, 0, 0], "Rh from the precursor alone, with no sink for its carbon": [0.02, 0, 0, 0, 0, 0, 0], "Rh from the precursor alone, if its residues can form solids, and its carbon graphite, with no barrier": [0.02, 0, 0, 0, 0, 0.008, 0.45], "earlier_cycles_that_did_grow_where_the_last_doesn't,_if_ten_or_more": {"150 °C": 41}, "C left in broken ligands by its first dose": [4.9, 9.7, 20, 20, 20, 20, 20], "at_75_°C_where_the_cycles_give_no_growth": {"left_on_each_nm2": {"CO*": 11, "H*": 0.99, "CCHCHCHC*": 0.082}, "most_limiting_step": "CO* → CO(g), in the dose and purge of RhCp(CO)2. Its barrier on the bare face is 2.10 eV. Made ten times faster both ways, it raises the growth a few cycles later from 0.028 to 0.19, the most of 15 tried that pile up no residue. Over the last 20 of 200 more cycles the mean growth is 0.2 with that haste, and 0.028 without."}}, "r²SCAN+rVV10": {"outcomes": {"50 to 75 °C": "no growth of Rh", "100 °C": "no growth of Rh, with solid C favoured", "125 to 200 °C": "self-limited growth, with solid C favoured", "225 to 650 °C": "no growth of Rh, with solid C favoured"}, "°C": [100, 150, 200, 250, 300, 350, 400], "Rh in a cycle": [0.016, 0.45, 0.24, 0, 0.032, 0, 0], "Rh from the precursor alone, with no sink for its carbon": [0, 0.028, 0, 0, 0, 0, 0], "Rh from the precursor alone, if its residues can form solids, and its carbon graphite, with no barrier": [0, 0.028, 0, 0, 0, 0, 0.37], "still_changing_in_the_last_cycle": "150 to 200 °C", "earlier_cycles_that_did_grow_where_the_last_doesn't,_if_ten_or_more": {"225 °C": 19, "250 °C": 11}, "where_the_layer_swings_from_cycle_to_cycle_so_that_the_last_ones'_mean_is_given": "450 °C", "C left in broken ligands by its first dose": [4.1, 7.7, 10, 20, 20, 20, 20], "at_100_°C_where_the_cycles_give_no_growth": {"left_on_each_nm2": {"CO*": 11, "H*": 7.6, "C6H6*": 0.15, "CCHCHCHC*": 0.13}, "most_limiting_step": "CO* → CO(g), in the dose and purge of RhCp(CO)2. Its barrier on the bare face is 2.30 eV. Made ten times faster both ways, it raises the growth a few cycles later from 0.016 to 0.1, the most of 12 tried that pile up no residue. Over the last 20 of 200 more cycles the mean growth is 0.12 with that haste, and 0.016 without."}}, "optB88-vdW": {"outcomes": {"50 °C": "no growth of Rh", "75 to 600 °C": "no growth of Rh, with solid C favoured", "625 to 650 °C": "self-limited growth, with solid C favoured"}, "°C": [100, 150, 200, 250, 300, 350, 400], "Rh in a cycle": [0.0065, 0, 0, 0, 0, 0, 0], "Rh from the precursor alone, with no sink for its carbon": [0.024, 0, 0, 0, 0, 0, 0], "Rh from the precursor alone, if its residues can form solids, and its carbon graphite, with no barrier": [0.024, 0, 0, 0, 0, 0.0084, 0.31], "still_changing_in_the_last_cycle": "100 °C", "earlier_cycles_that_did_grow_where_the_last_doesn't,_if_ten_or_more": {"100 °C": 53, "125 °C": 14}, "C left in broken ligands by its first dose": [1.4, 14, 20, 20, 20, 20, 20], "at_400_°C_where_the_cycles_give_no_growth": {"left_on_each_nm2": {"CCHCHCHC*": 1.9, "CCHCHC*": 1.3, "CCHCHCCHC*": 0.56, "cyclo[CCCHCHCHCH]*": 0.21}}}, "RPBE": {"outcomes": {"50 to 75 °C": "no growth of Rh", "100 to 475 °C": "no growth of Rh, with solid C favoured", "500 to 650 °C": "self-limited growth, with solid C favoured"}, "°C": [100, 150, 200, 250, 300, 350, 400], "Rh in a cycle": [0, 0, 0, 0, 0, 0, 0.0075], "Rh from the precursor alone, with no sink for its carbon": [0.016, 0.0086, 0, 0, 0, 0, 0], "Rh from the precursor alone, if its residues can form solids, and its carbon graphite, with no barrier": [0.016, 0.0086, 0, 0, 0.029, 0.75, 3.8], "still_changing_in_the_last_cycle": "75 °C", "earlier_cycles_that_did_grow_where_the_last_doesn't,_if_ten_or_more": {"75 °C": 63, "100 °C": 16}, "C left in broken ligands by its first dose": [1.0, 8.2, 11, 13, 13, 13, 13], "at_400_°C_where_the_cycles_give_no_growth": {"left_on_each_nm2": {"CCHCHC*": 3.9, "C*": 0.44}, "most_limiting_step": "C2H2* → C2H2(g), in the dose and purge of chd. Its barrier on the bare face is 2.10 eV. Made ten times faster both ways, it raises the growth a few cycles later from 0.0075 to 0.045, the most of 20 tried that pile up no residue. Over the last 20 of 200 more cycles the mean growth is 0.048 with that haste, and 0.0075 without."}}, "rev-vdW-DF2, if every adsorbate crowds every other": {"50 to 75 °C": "no growth of Rh, with solid C favoured", "100 °C": "self-limited growth, with solid C favoured", "125 to 650 °C": "no growth of Rh, with solid C favoured"}}, "one_simulated_cycle": {"about": "Cycle 100 of rev-vdW-DF2's simulation at 125 °C, on each nm². Only the largest amounts are given.", "doses": [{"dose": "RhCp(CO)2", "gases_given_off_less_taken_up": {"CO(g)": 1.6, "RhCp(CO)2(g)": -0.9, "CpH(g)": 0.31, "H2(g)": 0.21, "C6H6(g)": 0.15}, "left_after_its_purge": {"CO*": 2.6, "CCHCHCCHC*": 0.78, "CCHCHCHC*": 0.62, "Rh(cyclo[CCHCHCHCH])(CO)2*": 0.58}}, {"dose": "chd", "gases_given_off_less_taken_up": {"chd(g)": -14000000, "C6H6(g)": 14000000, "H2(g)": 14000000, "cyclo[CH2CH2CH2CH2CHCH](g)": 49, "CpH(g)": 0.59, "CO(g)": 0.15}, "left_after_its_purge": {"CO*": 3.6, "CCHCHCCHC*": 0.78, "CCHCHCHC*": 0.61, "C6H6*": 0.14, "H*": 0.13}}]}, "simulated_window_up_to_400_°C": {"rev-vdW-DF2": "none", "r²SCAN+rVV10": "none", "optB88-vdW": "none", "RPBE": "none", "agreement": "No functional has one.", "rev-vdW-DF2, if every adsorbate crowds every other": "none", "self-limited growth, without the window's other conditions": {"rev-vdW-DF2": "100 to 125 °C", "r²SCAN+rVV10": "125 to 200 °C", "optB88-vdW": "none", "RPBE": "none"}}}